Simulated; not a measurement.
{"material": "amorphous La₀.₉Zr₀.₁O₁.₅₅ on 4H-SiC", "family": "amorphous insulators on GaN and silicon carbide", "design": {"channel": "4H-SiC", "host": "La", "guest": "Zr", "share": 0.1, "nitrogen": 0}, "what": "one periodic stack of partly crystallised La₀.₉Zr₀.₁O₁.₅₅ and 4H-SiC(0001), with two interfaces", "formula": "La30Zr3C120H24O63Si120", "method": "Quenched from the melt with the learned potential PET-MAD, and partly relaxed in r²SCAN with the channel's inner planes held. The barriers use this stack's line-up, HSE06 edges for the channel, and dielectric-dependent PBE0 edges for the vibrating glass. The channel is two mirrored halves, whose backs are capped with hydrogen and face each other across a gap.", "check_against_measurements": {"summary": "Barriers for holes were compared with 18 photoemission values from three groups, mostly of simple oxides on GaN. A change of insulator within one group's values was 0.63 eV off, against 1.03 eV for predicting no change, but among the metal oxides alone it was hardly better than predicting no change. Barriers for electrons failed the same check (1.6 eV off, no better than no change), and oxynitrides, the interface's own dipole and the other properties are unchecked.", "properties": {"barrier for holes": {"bar": "missed, with an error in a change of 0.63 eV, where 0.5 was allowed and predicting no change gives 1.03", "least_change_taken_as_resolved": "0.65 eV"}}, "failed": {"barrier for electrons": "an error in a change of 1.63 eV, against a bar of 0.50 and 1.60 for predicting no change"}}, "known_limit": "Against 12 measured cases on GaN and SiC, ten of this method's conduction edges were within about 0.8 eV, as often high as low. MgO's was about 3 eV too low, and that of an oxide of Al and Ti 1.5 eV too high. So a change in the barrier for electrons between insulators was no better than predicting none.", "caveats": ["By our own rule, a cell is partly crystallised if its cations' strongest Bragg peak is over half a perfect crystal's. Glassy ones have 0.15 to 0.4 of it, and some lie between.", "The hybrid's gaps of these glasses can miss those of real films by about 2 eV either way. Silica's is 9.9 eV against a measured 8.9 (Afanas'ev and Stesmans, 2000), and MgO's barriers on GaN are 2.3 eV for holes and 0.1 for electrons, against a measured 1.2 and 2.8 (Supardan and colleagues, 2019)."], "quench_ps": 13.8, "partly_crystallised": true, "strongest_bragg_peak_of_the_cations": 0.571, "barriers_ev": {"electrons": -0.503, "holes": 2.482}, "r2scan_gap_at_one_k_point_ev": 1.954, "largest_force_left_ev_angstrom": 0.408, "structure_from_learned_potential": {"lattice_angstrom": [[9.228, 5.328, 0.0], [-9.228, 5.328, 0.0], [0.0, 0.0, 45.94]], "sites_fractional": [["Si", 0.0017, 0.5013, 0.5978], ["Si", 0.1735, 0.8335, 0.5964], ["Si", 0.0009, 0.9989, 0.5983], ["Si", 0.1691, 0.3305, 0.5966], ["Si", 0.3337, 0.6647, 0.5975], ["Si", 0.3292, 0.1602, 0.596], ["Si", 0.5014, 0.5036, 0.5963], ["Si", 0.6691, 0.8377, 0.5954], ["Si", 0.505, 0.0061, 0.5957], ["Si", 0.6609, 0.3339, 0.5965], ["Si", 0.8304, 0.6665, 0.5981], ["Si", 0.8346, 0.1716, 0.5968], ["C", 0.168, 0.665, 0.5832], ["C", 0.3357, 0.9992, 0.5819], ["C", 0.1643, 0.1631, 0.5827], ["C", 0.3341, 0.5001, 0.5831], ["C", 0.4997, 0.8338, 0.5832], ["C", 0.4956, 0.3335, 0.5828], ["C", 0.6679, 0.6688, 0.5827], ["C", 0.8366, 0.0041, 0.5834], ["C", 0.6697, 0.1718, 0.5824], ["C", 0.8331, 0.501, 0.5842], ["C", 0.0014, 0.8319, 0.5845], ["C", 0.0029, 0.3356, 0.5835], ["Si", 0.1668, 0.6661, 0.542], ["Si", 0.3336, 0.9997, 0.5414], ["Si", 0.1657, 0.1657, 0.5418], ["Si", 0.3334, 0.5, 0.5419], ["Si", 0.4994, 0.8331, 0.5419], ["Si", 0.499, 0.3333, 0.5418], ["Si", 0.667, 0.6668, 0.5417], ["Si", 0.8344, 0.0011, 0.542], ["Si", 0.6673, 0.1677, 0.5416], ["Si", 0.8335, 0.5004, 0.5424], ["Si", 0.0001, 0.833, 0.5425], ["Si", 0.0004, 0.3339, 0.5421], ["C", 0.1667, 0.5, 0.5281], ["C", 0.3333, 0.8333, 0.5281], ["C", 0.1667, 1.0, 0.5281], ["C", 0.3333, 0.3333, 0.5281], ["C", 0.5, 0.6667, 0.5281], ["C", 0.5, 0.1667, 0.5281], ["C", 0.6667, 0.5, 0.5281], ["C", 0.8333, 0.8333, 0.5281], ["C", 0.6667, 1.0, 0.5281], ["C", 0.8333, 0.3333, 0.5281], ["C", 0.0, 0.6667, 0.5281], ["C", 0.0, 0.1667, 0.5281], ["Si", 0.1667, 0.5, 0.4869], ["Si", 0.3333, 0.8333, 0.4869], ["Si", 0.1667, 1.0, 0.4869], ["Si", 0.3333, 0.3333, 0.4869], ["Si", 0.5, 0.6667, 0.4869], ["Si", 0.5, 0.1667, 0.4869], ["Si", 0.6667, 0.5, 0.4869], ["Si", 0.8333, 0.8333, 0.4869], ["Si", 0.6667, 1.0, 0.4869], ["Si", 0.8333, 0.3333, 0.4869], ["Si", 0.0, 0.6667, 0.4869], ["Si", 0.0, 0.1667, 0.4869], ["C", 0.1667, 0.6667, 0.4732], ["C", 0.3333, 0.0, 0.4732], ["C", 0.1667, 0.1667, 0.4732], ["C", 0.3333, 0.5, 0.4732], ["C", 0.5, 0.8333, 0.4732], ["C", 0.5, 0.3333, 0.4732], ["C", 0.6667, 0.6667, 0.4732], ["C", 0.8333, 0.0, 0.4732], ["C", 0.6667, 0.1667, 0.4732], ["C", 0.8333, 0.5, 0.4732], ["C", 0.0, 0.8333, 0.4732], ["C", 0.0, 0.3333, 0.4732], ["Si", 0.1667, 0.6667, 0.4321], ["Si", 0.3333, 0.0, 0.4321], ["Si", 0.1667, 0.1667, 0.4321], ["Si", 0.3333, 0.5, 0.4321], ["Si", 0.5, 0.8333, 0.4321], ["Si", 0.5, 0.3333, 0.4321], ["Si", 0.6667, 0.6667, 0.4321], ["Si", 0.8333, 0.0, 0.4321], ["Si", 0.6667, 0.1667, 0.4321], ["Si", 0.8333, 0.5, 0.4321], ["Si", 0.0, 0.8333, 0.4321], ["Si", 0.0, 0.3333, 0.4321], ["C", 1.0, 0.5, 0.4185], ["C", 0.1667, 0.8333, 0.4185], ["C", 0.0, 0.0, 0.4185], ["C", 0.1667, 0.3333, 0.4185], ["C", 0.3333, 0.6667, 0.4185], ["C", 0.3333, 0.1667, 0.4185], ["C", 0.5, 0.5, 0.4185], ["C", 0.6667, 0.8333, 0.4185], ["C", 0.5, 1.0, 0.4185], ["C", 0.6667, 0.3333, 0.4185], ["C", 0.8333, 0.6667, 0.4185], ["C", 0.8333, 0.1667, 0.4185], ["Si", 1.0, 0.5, 0.3773], ["Si", 0.1667, 0.8333, 0.3773], ["Si", 0.0, 0.0, 0.3773], ["Si", 0.1667, 0.3333, 0.3773], ["Si", 0.3333, 0.6667, 0.3773], ["Si", 0.3333, 0.1667, 0.3773], ["Si", 0.5, 0.5, 0.3773], ["Si", 0.6667, 0.8333, 0.3773], ["Si", 0.5, 1.0, 0.3773], ["Si", 0.6667, 0.3333, 0.3773], ["Si", 0.8333, 0.6667, 0.3773], ["Si", 0.8333, 0.1667, 0.3773], ["C", 0.1667, 0.6667, 0.3636], ["C", 0.3333, 0.0, 0.3636], ["C", 0.1667, 0.1667, 0.3636], ["C", 0.3333, 0.5, 0.3636], ["C", 0.5, 0.8333, 0.3636], ["C", 0.5, 0.3333, 0.3636], ["C", 0.6667, 0.6667, 0.3636], ["C", 0.8333, 0.0, 0.3636], ["C", 0.6667, 0.1667, 0.3636], ["C", 0.8333, 0.5, 0.3636], ["C", 0.0, 0.8333, 0.3636], ["C", 0.0, 0.3333, 0.3636], ["H", 0.1667, 0.6667, 0.3403], ["H", 0.3333, 0.0, 0.3403], ["H", 0.1667, 0.1667, 0.3403], ["H", 0.3333, 0.5, 0.3403], ["H", 0.5, 0.8333, 0.3403], ["H", 0.5, 0.3333, 0.3403], ["H", 0.6667, 0.6667, 0.3403], ["H", 0.8333, 0.0, 0.3403], ["H", 0.6667, 0.1667, 0.3403], ["H", 0.8333, 0.5, 0.3403], ["H", 0.0, 0.8333, 0.3403], ["H", 0.0, 0.3333, 0.3403], ["Si", 0.0013, 0.4974, 0.0017], ["Si", 0.1641, 0.8314, 0.9999], ["Si", 0.9961, 0.9935, 0.0002], ["Si", 0.1732, 0.3419, 1.0], ["Si", 0.3319, 0.6702, 0.0007], ["Si", 0.332, 0.1665, 0.998], ["Si", 0.5019, 0.5071, 0.9984], ["Si", 0.6661, 0.8405, 0.9994], ["Si", 0.4953, 0.9979, 0.9996], ["Si", 0.6722, 0.3274, 0.9991], ["Si", 0.8331, 0.6618, 0.9987], ["Si", 0.8446, 0.1693, 0.0006], ["C", 0.1653, 0.6675, 0.0144], ["C", 0.3311, 0.0009, 0.0131], ["C", 0.166, 0.167, 0.0121], ["C", 0.3377, 0.5049, 0.014], ["C", 0.4991, 0.8354, 0.0139], ["C", 0.5023, 0.3348, 0.0109], ["C", 0.6692, 0.6709, 0.0121], ["C", 0.8347, 0.9997, 0.0143], ["C", 0.6688, 0.1617, 0.013], ["C", 0.8324, 0.4969, 0.0136], ["C", 0.9978, 0.829, 0.0135], ["C", 0.0053, 0.3349, 0.015], ["Si", 0.1664, 0.6671, 0.0551], ["Si", 0.3329, 0.0003, 0.0545], ["Si", 0.1666, 0.1667, 0.0541], ["Si", 0.3343, 0.5009, 0.0548], ["Si", 0.5001, 0.8339, 0.0548], ["Si", 0.5003, 0.3337, 0.0537], ["Si", 0.6671, 0.6675, 0.0541], ["Si", 0.8334, 0.9997, 0.055], ["Si", 0.667, 0.1656, 0.0545], ["Si", 0.8328, 0.4995, 0.0547], ["Si", 0.9993, 0.8322, 0.0547], ["Si", 0.001, 0.3334, 0.0554], ["C", 0.1667, 0.5, 0.0684], ["C", 0.3333, 0.8333, 0.0684], ["C", 0.1667, 1.0, 0.0684], ["C", 0.3333, 0.3333, 0.0684], ["C", 0.5, 0.6667, 0.0684], ["C", 0.5, 0.1667, 0.0684], ["C", 0.6667, 0.5, 0.0684], ["C", 0.8333, 0.8333, 0.0684], ["C", 0.6667, 1.0, 0.0684], ["C", 0.8333, 0.3333, 0.0684], ["C", 0.0, 0.6667, 0.0684], ["C", 0.0, 0.1667, 0.0684], ["Si", 0.1667, 0.5, 0.1096], ["Si", 0.3333, 0.8333, 0.1096], ["Si", 0.1667, 1.0, 0.1096], ["Si", 0.3333, 0.3333, 0.1096], ["Si", 0.5, 0.6667, 0.1096], ["Si", 0.5, 0.1667, 0.1096], ["Si", 0.6667, 0.5, 0.1096], ["Si", 0.8333, 0.8333, 0.1096], ["Si", 0.6667, 1.0, 0.1096], ["Si", 0.8333, 0.3333, 0.1096], ["Si", 0.0, 0.6667, 0.1096], ["Si", 0.0, 0.1667, 0.1096], ["C", 0.1667, 0.6667, 0.1233], ["C", 0.3333, 0.0, 0.1233], ["C", 0.1667, 0.1667, 0.1233], ["C", 0.3333, 0.5, 0.1233], ["C", 0.5, 0.8333, 0.1233], ["C", 0.5, 0.3333, 0.1233], ["C", 0.6667, 0.6667, 0.1233], ["C", 0.8333, 0.0, 0.1233], ["C", 0.6667, 0.1667, 0.1233], ["C", 0.8333, 0.5, 0.1233], ["C", 0.0, 0.8333, 0.1233], ["C", 0.0, 0.3333, 0.1233], ["Si", 0.1667, 0.6667, 0.1644], ["Si", 0.3333, 0.0, 0.1644], ["Si", 0.1667, 0.1667, 0.1644], ["Si", 0.3333, 0.5, 0.1644], ["Si", 0.5, 0.8333, 0.1644], ["Si", 0.5, 0.3333, 0.1644], ["Si", 0.6667, 0.6667, 0.1644], ["Si", 0.8333, 0.0, 0.1644], ["Si", 0.6667, 0.1667, 0.1644], ["Si", 0.8333, 0.5, 0.1644], ["Si", 0.0, 0.8333, 0.1644], ["Si", 0.0, 0.3333, 0.1644], ["C", 1.0, 0.5, 0.178], ["C", 0.1667, 0.8333, 0.178], ["C", 0.0, 0.0, 0.178], ["C", 0.1667, 0.3333, 0.178], ["C", 0.3333, 0.6667, 0.178], ["C", 0.3333, 0.1667, 0.178], ["C", 0.5, 0.5, 0.178], ["C", 0.6667, 0.8333, 0.178], ["C", 0.5, 1.0, 0.178], ["C", 0.6667, 0.3333, 0.178], ["C", 0.8333, 0.6667, 0.178], ["C", 0.8333, 0.1667, 0.178], ["Si", 1.0, 0.5, 0.2192], ["Si", 0.1667, 0.8333, 0.2192], ["Si", 0.0, 0.0, 0.2192], ["Si", 0.1667, 0.3333, 0.2192], ["Si", 0.3333, 0.6667, 0.2192], ["Si", 0.3333, 0.1667, 0.2192], ["Si", 0.5, 0.5, 0.2192], ["Si", 0.6667, 0.8333, 0.2192], ["Si", 0.5, 1.0, 0.2192], ["Si", 0.6667, 0.3333, 0.2192], ["Si", 0.8333, 0.6667, 0.2192], ["Si", 0.8333, 0.1667, 0.2192], ["C", 0.1667, 0.6667, 0.233], ["C", 0.3333, 0.0, 0.233], ["C", 0.1667, 0.1667, 0.233], ["C", 0.3333, 0.5, 0.233], ["C", 0.5, 0.8333, 0.233], ["C", 0.5, 0.3333, 0.233], ["C", 0.6667, 0.6667, 0.233], ["C", 0.8333, 0.0, 0.233], ["C", 0.6667, 0.1667, 0.233], ["C", 0.8333, 0.5, 0.233], ["C", 0.0, 0.8333, 0.233], ["C", 0.0, 0.3333, 0.233], ["H", 0.1667, 0.6667, 0.2562], ["H", 0.3333, 0.0, 0.2562], ["H", 0.1667, 0.1667, 0.2562], ["H", 0.3333, 0.5, 0.2562], ["H", 0.5, 0.8333, 0.2562], ["H", 0.5, 0.3333, 0.2562], ["H", 0.6667, 0.6667, 0.2562], ["H", 0.8333, 0.0, 0.2562], ["H", 0.6667, 0.1667, 0.2562], ["H", 0.8333, 0.5, 0.2562], ["H", 0.0, 0.8333, 0.2562], ["H", 0.0, 0.3333, 0.2562], ["O", 0.0533, 0.4743, 0.7641], ["O", 0.4785, 0.1395, 0.9087], ["La", 0.1269, 0.1696, 0.7974], ["O", 0.8726, 0.1756, 0.9654], ["O", 0.8543, 0.6027, 0.829], ["La", 0.5577, 0.8322, 0.7318], ["O", 0.3249, 0.6796, 0.9658], ["O", 0.9337, 0.1014, 0.7689], ["O", 0.1668, 0.0088, 0.907], ["La", 0.8658, 0.249, 0.7461], ["La", 0.2432, 0.8897, 0.7994], ["O", 0.0378, 0.9283, 0.8223], ["O", 0.6037, 0.3004, 0.6968], ["O", 0.5183, 0.021, 0.6309], ["O", 0.8339, 0.6505, 0.9627], ["O", 0.5113, 0.5192, 0.6326], ["La", 0.3997, 0.8623, 0.6634], ["O", 0.915, 0.3617, 0.8289], ["La", 0.0249, 0.8007, 0.6658], ["O", 0.2415, 0.3125, 0.6948], ["O", 0.8284, 0.7975, 0.6873], ["O", 0.3172, 0.141, 0.6308], ["O", 0.1604, 0.8312, 0.9638], ["O", 0.7773, 0.5029, 0.9], ["Zr", 0.6497, 0.6942, 0.6615], ["O", 0.6212, 0.0719, 0.7374], ["O", 0.0158, 0.723, 0.7739], ["O", 0.6804, 0.8525, 0.8289], ["La", 0.6897, 0.0888, 0.9344], ["O", 0.1009, 0.4766, 0.9009], ["O", 0.8357, 0.1816, 0.6327], ["O", 0.2665, 0.9116, 0.7028], ["Zr", 0.9529, 0.5262, 0.7988], ["O", 0.8693, 0.0396, 0.9119], ["La", 0.7866, 0.802, 0.9309], ["O", 0.7614, 0.4153, 0.7719], ["O", 0.1908, 0.831, 0.6319], ["O", 0.3312, 0.6581, 0.6337], ["La", 0.1438, 0.4493, 0.8547], ["La", 0.1661, 0.4586, 0.6671], ["O", 0.2791, 0.8065, 0.9085], ["La", 0.3492, 0.5755, 0.928], ["La", 0.1453, 0.6827, 0.7333], ["O", 0.5462, 0.5499, 0.6941], ["La", 0.72, 0.5424, 0.7255], ["O", 0.612, 0.8582, 0.6832], ["O", 0.4951, 0.3629, 0.7437], ["O", 0.3204, 0.1188, 0.78], ["O", 0.3645, 0.7971, 0.767], ["La", 0.4229, 0.3102, 0.6631], ["O", 0.304, 0.9526, 0.8484], ["La", 0.856, 0.0186, 0.8611], ["O", 0.004, 0.5015, 0.6339], ["O", 0.1798, 0.3268, 0.6321], ["O", 0.6865, 0.0935, 0.8759], ["Zr", 0.3078, 0.9794, 0.9338], ["O", 0.9398, 0.583, 0.6993], ["O", 0.5367, 0.3179, 0.8456], ["O", 0.118, 0.2138, 0.8494], ["O", 0.6759, 0.8445, 0.631], ["O", 0.1908, 0.3619, 0.9646], ["La", 0.5637, 0.3775, 0.9333], ["O", 0.5659, 0.7548, 0.9016], ["O", 0.3262, 0.16, 0.9614], ["La", 0.812, 0.7725, 0.7973], ["O", 0.6422, 0.335, 0.6317], ["O", 0.816, 0.6681, 0.6346], ["O", 0.3122, 0.4102, 0.7871], ["O", 0.4784, 0.9962, 0.9635], ["O", 0.0019, 0.4868, 0.9666], ["La", 0.0147, 0.6105, 0.9307], ["O", 0.8457, 0.8012, 0.8773], ["La", 0.3178, 0.1745, 0.8702], ["La", 0.601, 0.604, 0.8648], ["O", 0.6658, 0.8635, 0.9639], ["O", 0.1426, 0.6519, 0.8245], ["O", 0.3121, 0.6351, 0.708], ["O", 0.5881, 0.577, 0.8142], ["La", 0.4311, 0.6587, 0.8018], ["O", 0.9959, 0.9897, 0.6343], ["O", 0.9242, 0.2608, 0.6952], ["O", 0.5038, 0.521, 0.9623], ["La", 0.4577, 0.8741, 0.8719], ["O", 0.4034, 0.4, 0.8974], ["O", 0.389, 0.6329, 0.8513], ["La", 0.4418, 0.1245, 0.7305], ["La", 0.531, 0.359, 0.7946], ["La", 0.0354, 0.7784, 0.8605], ["O", 0.6289, 0.6905, 0.7568], ["La", 0.8015, 0.3569, 0.6658], ["O", 0.9832, 0.976, 0.9646], ["La", 0.8645, 0.0463, 0.6671], ["La", 0.0901, 0.1689, 0.9351], ["O", 0.6829, 0.3089, 0.9637], ["La", 0.3438, 0.4503, 0.7331], ["La", 0.7403, 0.3313, 0.8638]]}, "structure_after_r2scan": {"lattice_angstrom": [[9.228, 5.328, 0.0], [-9.228, 5.328, 0.0], [0.0, 0.0, 45.94]], "sites_fractional": [["Si", 0.001, 0.5007, 0.5976], ["Si", 0.1711, 0.8321, 0.5964], ["Si", 0.9995, 0.9993, 0.5982], ["Si", 0.1702, 0.3304, 0.596], ["Si", 0.3321, 0.6636, 0.597], ["Si", 0.3279, 0.1585, 0.5961], ["Si", 0.5009, 0.5036, 0.596], ["Si", 0.6678, 0.8371, 0.5952], ["Si", 0.5039, 0.0044, 0.5959], ["Si", 0.6594, 0.3324, 0.5965], ["Si", 0.8293, 0.6656, 0.5983], ["Si", 0.8342, 0.1725, 0.5966], ["C", 0.1667, 0.6647, 0.583], ["C", 0.3347, 0.998, 0.582], ["C", 0.1639, 0.1625, 0.5826], ["C", 0.334, 0.5, 0.5827], ["C", 0.4987, 0.8329, 0.5832], ["C", 0.4947, 0.3327, 0.583], ["C", 0.6678, 0.6689, 0.5827], ["C", 0.8352, 0.004, 0.5835], ["C", 0.6682, 0.1707, 0.5824], ["C", 0.8319, 0.5, 0.5845], ["C", 1.0, 0.8318, 0.5848], ["C", 0.0034, 0.3355, 0.5834], ["Si", 0.1666, 0.666, 0.5419], ["Si", 0.3335, 0.9994, 0.5415], ["Si", 0.1656, 0.1654, 0.5418], ["Si", 0.3333, 0.5, 0.5417], ["Si", 0.4991, 0.8329, 0.5419], ["Si", 0.4985, 0.333, 0.5418], ["Si", 0.667, 0.6668, 0.5417], ["Si", 0.8341, 0.0011, 0.542], ["Si", 0.6669, 0.1674, 0.5416], ["Si", 0.8332, 0.5002, 0.5425], ["Si", 0.9997, 0.8328, 0.5425], ["Si", 0.0006, 0.3338, 0.5421], ["C", 0.1667, 0.5, 0.5281], ["C", 0.3333, 0.8333, 0.5281], ["C", 0.1667, 1.0, 0.5281], ["C", 0.3333, 0.3333, 0.5281], ["C", 0.5, 0.6667, 0.5281], ["C", 0.5, 0.1667, 0.5281], ["C", 0.6667, 0.5, 0.5281], ["C", 0.8333, 0.8333, 0.5281], ["C", 0.6667, 1.0, 0.5281], ["C", 0.8333, 0.3333, 0.5281], ["C", 0.0, 0.6667, 0.5281], ["C", 0.0, 0.1667, 0.5281], ["Si", 0.1667, 0.5, 0.4869], ["Si", 0.3333, 0.8333, 0.4869], ["Si", 0.1667, 1.0, 0.4869], ["Si", 0.3333, 0.3333, 0.4869], ["Si", 0.5, 0.6667, 0.4869], ["Si", 0.5, 0.1667, 0.4869], ["Si", 0.6667, 0.5, 0.4869], ["Si", 0.8333, 0.8333, 0.4869], ["Si", 0.6667, 1.0, 0.4869], ["Si", 0.8333, 0.3333, 0.4869], ["Si", 0.0, 0.6667, 0.4869], ["Si", 0.0, 0.1667, 0.4869], ["C", 0.1667, 0.6667, 0.4732], ["C", 0.3333, 0.0, 0.4732], ["C", 0.1667, 0.1667, 0.4732], ["C", 0.3333, 0.5, 0.4732], ["C", 0.5, 0.8333, 0.4732], ["C", 0.5, 0.3333, 0.4732], ["C", 0.6667, 0.6667, 0.4732], ["C", 0.8333, 0.0, 0.4732], ["C", 0.6667, 0.1667, 0.4732], ["C", 0.8333, 0.5, 0.4732], ["C", 0.0, 0.8333, 0.4732], ["C", 0.0, 0.3333, 0.4732], ["Si", 0.1667, 0.6667, 0.4321], ["Si", 0.3333, 0.0, 0.4321], ["Si", 0.1667, 0.1667, 0.4321], ["Si", 0.3333, 0.5, 0.4321], ["Si", 0.5, 0.8333, 0.4321], ["Si", 0.5, 0.3333, 0.4321], ["Si", 0.6667, 0.6667, 0.4321], ["Si", 0.8333, 0.0, 0.4321], ["Si", 0.6667, 0.1667, 0.4321], ["Si", 0.8333, 0.5, 0.4321], ["Si", 0.0, 0.8333, 0.4321], ["Si", 0.0, 0.3333, 0.4321], ["C", 1.0, 0.5, 0.4185], ["C", 0.1667, 0.8333, 0.4185], ["C", 0.0, 0.0, 0.4185], ["C", 0.1667, 0.3333, 0.4185], ["C", 0.3333, 0.6667, 0.4185], ["C", 0.3333, 0.1667, 0.4185], ["C", 0.5, 0.5, 0.4185], ["C", 0.6667, 0.8333, 0.4185], ["C", 0.5, 1.0, 0.4185], ["C", 0.6667, 0.3333, 0.4185], ["C", 0.8333, 0.6667, 0.4185], ["C", 0.8333, 0.1667, 0.4185], ["Si", 1.0, 0.5, 0.3773], ["Si", 0.1667, 0.8333, 0.3773], ["Si", 0.0, 0.0, 0.3773], ["Si", 0.1667, 0.3333, 0.3773], ["Si", 0.3333, 0.6667, 0.3773], ["Si", 0.3333, 0.1667, 0.3773], ["Si", 0.5, 0.5, 0.3773], ["Si", 0.6667, 0.8333, 0.3773], ["Si", 0.5, 1.0, 0.3773], ["Si", 0.6667, 0.3333, 0.3773], ["Si", 0.8333, 0.6667, 0.3773], ["Si", 0.8333, 0.1667, 0.3773], ["C", 0.1667, 0.6667, 0.3636], ["C", 0.3333, 0.0, 0.3636], ["C", 0.1667, 0.1667, 0.3636], ["C", 0.3333, 0.5, 0.3636], ["C", 0.5, 0.8333, 0.3636], ["C", 0.5, 0.3333, 0.3636], ["C", 0.6667, 0.6667, 0.3636], ["C", 0.8333, 0.0, 0.3636], ["C", 0.6667, 0.1667, 0.3636], ["C", 0.8333, 0.5, 0.3636], ["C", 0.0, 0.8333, 0.3636], ["C", 0.0, 0.3333, 0.3636], ["H", 0.1667, 0.6667, 0.3403], ["H", 0.3333, 0.0, 0.3403], ["H", 0.1667, 0.1667, 0.3403], ["H", 0.3333, 0.5, 0.3403], ["H", 0.5, 0.8333, 0.3403], ["H", 0.5, 0.3333, 0.3403], ["H", 0.6667, 0.6667, 0.3403], ["H", 0.8333, 0.0, 0.3403], ["H", 0.6667, 0.1667, 0.3403], ["H", 0.8333, 0.5, 0.3403], ["H", 0.0, 0.8333, 0.3403], ["H", 0.0, 0.3333, 0.3403], ["Si", 0.0039, 0.498, 0.0012], ["Si", 0.1631, 0.8285, 0.0003], ["Si", 0.9947, 0.9912, 0.0007], ["Si", 0.1722, 0.34, 0.9998], ["Si", 0.3341, 0.6699, 0.0016], ["Si", 0.329, 0.1615, 0.9982], ["Si", 0.5024, 0.5077, 0.9983], ["Si", 0.666, 0.8406, 0.9999], ["Si", 0.4952, 0.9968, 0.9998], ["Si", 0.6743, 0.3292, 0.9983], ["Si", 0.8333, 0.6628, 0.9998], ["Si", 0.8445, 0.1687, 0.0006], ["C", 0.1664, 0.6663, 0.0146], ["C", 0.3306, 0.9986, 0.0133], ["C", 0.1652, 0.1656, 0.012], ["C", 0.3373, 0.5031, 0.014], ["C", 0.4999, 0.8355, 0.0145], ["C", 0.502, 0.3336, 0.0099], ["C", 0.6688, 0.6707, 0.0124], ["C", 0.8346, 0.9995, 0.0145], ["C", 0.6689, 0.1625, 0.0126], ["C", 0.8342, 0.4972, 0.0134], ["C", 0.9986, 0.8286, 0.0142], ["C", 0.0054, 0.3348, 0.0147], ["Si", 0.1663, 0.6666, 0.0552], ["Si", 0.3325, 0.9996, 0.0546], ["Si", 0.1662, 0.1663, 0.0541], ["Si", 0.3341, 0.5004, 0.0548], ["Si", 0.5002, 0.834, 0.0551], ["Si", 0.5003, 0.3334, 0.0535], ["Si", 0.6669, 0.6675, 0.0543], ["Si", 0.8333, 0.9997, 0.0551], ["Si", 0.667, 0.1655, 0.0543], ["Si", 0.8332, 0.4992, 0.0546], ["Si", 0.9994, 0.8321, 0.055], ["Si", 0.0011, 0.3335, 0.0552], ["C", 0.1667, 0.5, 0.0684], ["C", 0.3333, 0.8333, 0.0684], ["C", 0.1667, 1.0, 0.0684], ["C", 0.3333, 0.3333, 0.0684], ["C", 0.5, 0.6667, 0.0684], ["C", 0.5, 0.1667, 0.0684], ["C", 0.6667, 0.5, 0.0684], ["C", 0.8333, 0.8333, 0.0684], ["C", 0.6667, 1.0, 0.0684], ["C", 0.8333, 0.3333, 0.0684], ["C", 0.0, 0.6667, 0.0684], ["C", 0.0, 0.1667, 0.0684], ["Si", 0.1667, 0.5, 0.1096], ["Si", 0.3333, 0.8333, 0.1096], ["Si", 0.1667, 1.0, 0.1096], ["Si", 0.3333, 0.3333, 0.1096], ["Si", 0.5, 0.6667, 0.1096], ["Si", 0.5, 0.1667, 0.1096], ["Si", 0.6667, 0.5, 0.1096], ["Si", 0.8333, 0.8333, 0.1096], ["Si", 0.6667, 1.0, 0.1096], ["Si", 0.8333, 0.3333, 0.1096], ["Si", 0.0, 0.6667, 0.1096], ["Si", 0.0, 0.1667, 0.1096], ["C", 0.1667, 0.6667, 0.1233], ["C", 0.3333, 0.0, 0.1233], ["C", 0.1667, 0.1667, 0.1233], ["C", 0.3333, 0.5, 0.1233], ["C", 0.5, 0.8333, 0.1233], ["C", 0.5, 0.3333, 0.1233], ["C", 0.6667, 0.6667, 0.1233], ["C", 0.8333, 0.0, 0.1233], ["C", 0.6667, 0.1667, 0.1233], ["C", 0.8333, 0.5, 0.1233], ["C", 0.0, 0.8333, 0.1233], ["C", 0.0, 0.3333, 0.1233], ["Si", 0.1667, 0.6667, 0.1644], ["Si", 0.3333, 0.0, 0.1644], ["Si", 0.1667, 0.1667, 0.1644], ["Si", 0.3333, 0.5, 0.1644], ["Si", 0.5, 0.8333, 0.1644], ["Si", 0.5, 0.3333, 0.1644], ["Si", 0.6667, 0.6667, 0.1644], ["Si", 0.8333, 0.0, 0.1644], ["Si", 0.6667, 0.1667, 0.1644], ["Si", 0.8333, 0.5, 0.1644], ["Si", 0.0, 0.8333, 0.1644], ["Si", 0.0, 0.3333, 0.1644], ["C", 1.0, 0.5, 0.178], ["C", 0.1667, 0.8333, 0.178], ["C", 0.0, 0.0, 0.178], ["C", 0.1667, 0.3333, 0.178], ["C", 0.3333, 0.6667, 0.178], ["C", 0.3333, 0.1667, 0.178], ["C", 0.5, 0.5, 0.178], ["C", 0.6667, 0.8333, 0.178], ["C", 0.5, 1.0, 0.178], ["C", 0.6667, 0.3333, 0.178], ["C", 0.8333, 0.6667, 0.178], ["C", 0.8333, 0.1667, 0.178], ["Si", 1.0, 0.5, 0.2192], ["Si", 0.1667, 0.8333, 0.2192], ["Si", 0.0, 0.0, 0.2192], ["Si", 0.1667, 0.3333, 0.2192], ["Si", 0.3333, 0.6667, 0.2192], ["Si", 0.3333, 0.1667, 0.2192], ["Si", 0.5, 0.5, 0.2192], ["Si", 0.6667, 0.8333, 0.2192], ["Si", 0.5, 1.0, 0.2192], ["Si", 0.6667, 0.3333, 0.2192], ["Si", 0.8333, 0.6667, 0.2192], ["Si", 0.8333, 0.1667, 0.2192], ["C", 0.1667, 0.6667, 0.233], ["C", 0.3333, 0.0, 0.233], ["C", 0.1667, 0.1667, 0.233], ["C", 0.3333, 0.5, 0.233], ["C", 0.5, 0.8333, 0.233], ["C", 0.5, 0.3333, 0.233], ["C", 0.6667, 0.6667, 0.233], ["C", 0.8333, 0.0, 0.233], ["C", 0.6667, 0.1667, 0.233], ["C", 0.8333, 0.5, 0.233], ["C", 0.0, 0.8333, 0.233], ["C", 0.0, 0.3333, 0.233], ["H", 0.1667, 0.6667, 0.2562], ["H", 0.3333, 0.0, 0.2562], ["H", 0.1667, 0.1667, 0.2562], ["H", 0.3333, 0.5, 0.2562], ["H", 0.5, 0.8333, 0.2562], ["H", 0.5, 0.3333, 0.2562], ["H", 0.6667, 0.6667, 0.2562], ["H", 0.8333, 0.0, 0.2562], ["H", 0.6667, 0.1667, 0.2562], ["H", 0.8333, 0.5, 0.2562], ["H", 0.0, 0.8333, 0.2562], ["H", 0.0, 0.3333, 0.2562], ["O", 0.03, 0.4637, 0.763], ["O", 0.4692, 0.1195, 0.9088], ["La", 0.1173, 0.161, 0.7972], ["O", 0.8729, 0.176, 0.9654], ["O", 0.8442, 0.5962, 0.8308], ["La", 0.5413, 0.8275, 0.7317], ["O", 0.3356, 0.6822, 0.9666], ["O", 0.9208, 0.0856, 0.7699], ["O", 0.1603, 0.9855, 0.9072], ["La", 0.8525, 0.2334, 0.7461], ["La", 0.2339, 0.8796, 0.7988], ["O", 0.0334, 0.9226, 0.8236], ["O", 0.5979, 0.3064, 0.6971], ["O", 0.5165, 0.0159, 0.6312], ["O", 0.8319, 0.652, 0.9639], ["O", 0.5098, 0.5201, 0.6323], ["La", 0.3873, 0.8559, 0.6626], ["O", 0.8985, 0.3516, 0.8264], ["La", 0.0221, 0.8149, 0.6654], ["O", 0.2322, 0.3011, 0.6955], ["O", 0.8198, 0.8004, 0.6871], ["O", 0.3145, 0.137, 0.6311], ["O", 0.155, 0.8211, 0.9643], ["O", 0.7232, 0.4971, 0.9017], ["Zr", 0.6434, 0.6938, 0.6613], ["O", 0.603, 0.068, 0.7401], ["O", 0.0047, 0.7205, 0.7742], ["O", 0.6785, 0.8401, 0.8324], ["La", 0.6912, 0.0855, 0.935], ["O", 0.9921, 0.4797, 0.8877], ["O", 0.8372, 0.1886, 0.6325], ["O", 0.2584, 0.9094, 0.7027], ["Zr", 0.9368, 0.5184, 0.798], ["O", 0.8706, 0.0353, 0.9127], ["La", 0.7748, 0.7924, 0.9316], ["O", 0.7448, 0.425, 0.773], ["O", 0.184, 0.8266, 0.6321], ["O", 0.3274, 0.6539, 0.6333], ["La", 0.1248, 0.4458, 0.8526], ["La", 0.1593, 0.4524, 0.6654], ["O", 0.2785, 0.7851, 0.909], ["La", 0.3444, 0.5713, 0.9296], ["La", 0.128, 0.6765, 0.7323], ["O", 0.5341, 0.5518, 0.6942], ["La", 0.7063, 0.5406, 0.7256], ["O", 0.6005, 0.8575, 0.6833], ["O", 0.4801, 0.3617, 0.7447], ["O", 0.31, 0.1106, 0.7805], ["O", 0.3481, 0.7799, 0.767], ["La", 0.4161, 0.3122, 0.6619], ["O", 0.3054, 0.9406, 0.8479], ["La", 0.8598, 0.0131, 0.8622], ["O", 0.0041, 0.5002, 0.6338], ["O", 0.1869, 0.3269, 0.6316], ["O", 0.6905, 0.0912, 0.8767], ["Zr", 0.3016, 0.9572, 0.934], ["O", 0.9296, 0.588, 0.6989], ["O", 0.5278, 0.323, 0.8486], ["O", 0.1094, 0.2116, 0.8488], ["O", 0.6738, 0.8443, 0.631], ["O", 0.1908, 0.3581, 0.9642], ["La", 0.5302, 0.3513, 0.9349], ["O", 0.5591, 0.7353, 0.9025], ["O", 0.3162, 0.1446, 0.9616], ["La", 0.8065, 0.7706, 0.7971], ["O", 0.6383, 0.332, 0.6318], ["O", 0.8137, 0.6667, 0.6349], ["O", 0.2972, 0.4029, 0.7882], ["O", 0.4781, 0.9946, 0.9637], ["O", 0.0122, 0.4927, 0.9658], ["La", 0.9742, 0.5977, 0.9319], ["O", 0.8504, 0.7945, 0.8794], ["La", 0.307, 0.159, 0.8705], ["La", 0.6109, 0.5994, 0.8643], ["O", 0.6642, 0.8652, 0.9644], ["O", 0.1303, 0.6406, 0.8224], ["O", 0.2916, 0.6269, 0.7065], ["O", 0.5813, 0.5708, 0.8136], ["La", 0.4208, 0.6483, 0.8023], ["O", 0.9923, 0.9921, 0.6344], ["O", 0.9081, 0.2539, 0.6959], ["O", 0.5061, 0.5262, 0.9621], ["La", 0.4601, 0.8687, 0.8723], ["O", 0.3411, 0.3499, 0.9038], ["O", 0.3738, 0.6253, 0.8518], ["La", 0.4299, 0.1263, 0.7295], ["La", 0.5186, 0.3506, 0.7955], ["La", 0.0342, 0.763, 0.8612], ["O", 0.619, 0.697, 0.7583], ["La", 0.8, 0.366, 0.6656], ["O", 0.9787, 0.967, 0.9653], ["La", 0.849, 0.0434, 0.6662], ["La", 0.0965, 0.1568, 0.9358], ["O", 0.6894, 0.3174, 0.9626], ["La", 0.327, 0.4437, 0.7327], ["La", 0.7433, 0.335, 0.8661]]}, "definitions": "The barrier for holes is the channel's valence edge less the insulator's, and that for electrons is the insulator's conduction edge less the channel's. By our own rule, the glass's valence edge passes over one filled level for every 20 anions, which in oxides usually puts it 0.2 to 0.7 eV under the highest, and with nitrogen can put it further. Its conduction edge passes over up to as many empty levels that are spread over fewer than ten atoms.", "run_times": ["r²SCAN and HSE06 on the channel's crystal (8 atoms): 8 s on 16 vCPUs (Intel Xeon).", "melt, quench and vibrations of the glass with PET-MAD, 6 runs (92 atoms): 1,346 to 2,226 s each on 4 vCPUs (AMD EPYC).", "r²SCAN relaxation of the glass in the DFT code, 6 runs (92 atoms): 296 to 988 s each on 16 vCPUs (AMD EPYC, Intel Xeon).", "levels of the glass in the DFT code, once with HSE06 and twice with dielectric-dependent PBE0, 6 runs (92 atoms): 270 to 587 s each on 16 vCPUs (AMD EPYC, Intel Xeon).", "melt and quench of the insulator on the channel with PET-MAD, 10 runs (264 atoms): 1,138 to 2,673 s each on 16 vCPUs (AMD EPYC).", "r²SCAN relaxation of the stack in the DFT code, 10 runs (360 atoms): 321 to 1,353 s each on 16 vCPUs (Intel Xeon)."]}